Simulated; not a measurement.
{"series": "Protons in whole cells of amorphous In–Ga–Zn oxides with In:Zn = 1:1", "what_changes": "Ga's share of the cations, and the rate of cooling where the members' names differ in it", "about": "These values are gathered from the members' own records, and the series may have further members that aren't given here. A pair of members is compared in the methods that have both. The methods disagree on it if two put it in opposite orders, each by more than any stated margin, and it's otherwise too close to tell if one is within that margin. Signs are counted likewise. A percentage is null where the mean size is within the margin. Agreement between methods doesn't show that they're right.", "quantities": [{"quantity": "the mean over cells of the level (+1/−1) between a cell's lowest forms, with H⁻ alone at −1, from the conduction edge, in eV", "methods_and_checks": ["Plane-wave PAW DFT, in periodic amorphous cells of about 72 metal atoms that a learned potential quenched and r²SCAN relaxed. r²SCAN found the structures, and the hybrids are single points there. DD-PBE0 has 1/ε∞ of exact exchange, and HISS is a double range-separated hybrid. \"HSE06, relaxed\" is no single point, but has each structure converged again in HSE06. The hybrids ran only at each cell's weightiest sites and saddles, of which there are mostly 10 to 25. The film wasn't annealed about the proton. At −1, H may be H⁻ on metal, or a hydroxyl beside two electrons that metals trap, which in In–Ga–Zn oxides is usually the lower. The methods share their cells, so they can agree on a difference that is only the cells' scatter, and the margin is only about one standard error of a difference. A formation energy has the Fermi level at the same method's conduction edge, with the atoms at rest, counts O from ½O₂ and H from ½H₂, and has Kumagai and Oba's correction for a charge's images, as the mean over the cell's converged structures at that charge. The level is the Fermi level at which the lowest forms that were found at the two charges tie, wherever they lie in the cell. It's counted from that edge, so one in the gap is negative. We found no measured thermodynamic level or formation energy of this defect in an amorphous film, so those and their trends with composition are unchecked. r²SCAN and HSE06 make H a shallow donor in crystalline ZnO, In₂O₃ and β-Ga₂O₃, as H or muonium is observed to be, while DD-PBE0 and HISS put its (+1/−1) level 0.3 eV under β-Ga₂O₃'s conduction edge. In dense amorphous InGaZnO₄ each method makes the lowest H⁺ stabler than the lowest H⁻ up to the conduction edge, in all eight cells, and in HSE06 no neutral atom was stable at any of 58 sites, as measured carriers and muons imply. A hydroxyl beside two trapped electrons, which was searched after that check, is stabler than the cell's lowest H⁺ at the edge in one of them in DD-PBE0 and HISS, and in none in r²SCAN or HSE06. With no bar set, H⁻'s filled level there (at the 50 or so sites where it stood out from the valence band) was on average 27% shallower in HSE06 than a measured state that grows with H but may be OH's, and 3 to 6% deeper in HISS and DD-PBE0. Five of hydrogen's harmonic wavenumbers in crystalline ZnO and In₂O₃ were 5.3% from measured ones in r²SCAN (root mean square, with the stretches' anharmonicity taken out), which just misses our bar of 5%. HSE06's gap of amorphous InGaZnO₄ is 21% under measured ones, and DD-PBE0's and HISS's are 8 to 9% over."], "members": [{"member": "In:Ga:Zn = 1:0:1, cooled at 10 K/ps", "note": "7 cells have it, and the standard error is about 0.05.", "r²SCAN": 1.24, "HSE06": 1.13, "DD-PBE0": 0.83, "HISS": 0.79, "HSE06, relaxed": 1.08}, {"member": "In:Ga:Zn = 2:1:2, cooled at 10 K/ps", "note": "6 cells have it, and the standard error is about 0.04.", "r²SCAN": 1.19, "HSE06": 1.04, "DD-PBE0": 0.68, "HISS": 0.72, "HSE06, relaxed": 1.0}, {"member": "In:Ga:Zn = 1:1:1, cooled at 10 K/ps", "note": "8 cells have it, and the standard error is about 0.03.", "r²SCAN": 1.0, "HSE06": 0.84, "DD-PBE0": 0.44, "HISS": 0.48, "HSE06, relaxed": 0.81}, {"member": "In:Ga:Zn = 1:2:1, cooled at 10 K/ps", "note": "8 cells have it, and the standard error is about 0.07.", "r²SCAN": 0.82, "HSE06": 0.65, "DD-PBE0": 0.21, "HISS": 0.3, "HSE06, relaxed": 0.61}, {"member": "In:Ga:Zn = 1:4:1, cooled at 10 K/ps", "note": "8 cells have it, and the standard error is about 0.07.", "r²SCAN": 0.66, "HSE06": 0.47, "DD-PBE0": 0.0, "HISS": 0.11, "HSE06, relaxed": 0.44}], "agreement": {"margin": 0.11, "all methods": {"on_each_member's_sign": {"agree": 4, "disagree": 0, "too_close_to_tell": 1}, "on_each_pair's_order": {"agree": 9, "disagree": 0, "too_close_to_tell": 1}}, "HSE06 against r²SCAN": {"on_each_member's_sign": {"agree": 5, "disagree": 0}, "on_each_pair's_order": {"agree": 9, "disagree": 0, "too_close_to_tell": 1}, "mean_difference": -0.156, "mean_absolute_difference_as_percent_of_the_mean_size": 15.9, "mean_absolute_difference_in_changes_between_members_as_percent_of_their_mean_size": 11.8}, "DD-PBE0 against r²SCAN": {"on_each_member's_sign": {"agree": 4, "disagree": 0, "too_close_to_tell": 1}, "on_each_pair's_order": {"agree": 9, "disagree": 0, "too_close_to_tell": 1}, "mean_difference": -0.55, "mean_absolute_difference_as_percent_of_the_mean_size": 56.0, "mean_absolute_difference_in_changes_between_members_as_percent_of_their_mean_size": 39.2}, "HISS against r²SCAN": {"on_each_member's_sign": {"agree": 4, "disagree": 0, "too_close_to_tell": 1}, "on_each_pair's_order": {"agree": 9, "disagree": 0, "too_close_to_tell": 1}, "mean_difference": -0.502, "mean_absolute_difference_as_percent_of_the_mean_size": 51.1, "mean_absolute_difference_in_changes_between_members_as_percent_of_their_mean_size": 16.3}, "HSE06, relaxed against r²SCAN": {"on_each_member's_sign": {"agree": 5, "disagree": 0}, "on_each_pair's_order": {"agree": 9, "disagree": 0, "too_close_to_tell": 1}, "mean_difference": -0.194, "mean_absolute_difference_as_percent_of_the_mean_size": 19.8, "mean_absolute_difference_in_changes_between_members_as_percent_of_their_mean_size": 9.2}}}, {"quantity": "the mean over cells of the level (+1/−1) between a cell's lowest forms, with the lower of H⁻ and a hydroxyl beside two trapped electrons, from the conduction edge, in eV", "methods_and_checks": ["Plane-wave PAW DFT, in periodic amorphous cells of about 72 metal atoms that a learned potential quenched and r²SCAN relaxed. r²SCAN found the structures, and the hybrids are single points there. DD-PBE0 has 1/ε∞ of exact exchange, and HISS is a double range-separated hybrid. \"HSE06, relaxed\" is no single point, but has each structure converged again in HSE06. The hybrids ran only at each cell's weightiest sites and saddles, of which there are mostly 10 to 25. The film wasn't annealed about the proton. At −1, H may be H⁻ on metal, or a hydroxyl beside two electrons that metals trap, which in In–Ga–Zn oxides is usually the lower. The methods share their cells, so they can agree on a difference that is only the cells' scatter, and the margin is only about one standard error of a difference. A formation energy has the Fermi level at the same method's conduction edge, with the atoms at rest, counts O from ½O₂ and H from ½H₂, and has Kumagai and Oba's correction for a charge's images, as the mean over the cell's converged structures at that charge. The level is the Fermi level at which the lowest forms that were found at the two charges tie, wherever they lie in the cell. It's counted from that edge, so one in the gap is negative. At −1, H was also searched throughout the cell as a hydroxyl beside two electrons that metals trap, mostly by drawing two metals together as the O between them made way. That search was at (¼, ¼, ¼), and passed over any form whose undoing left the glass itself lower. Each such form has its own correction for images. It had no hops, so how fast it arises is unknown. We found no measured thermodynamic level or formation energy of this defect in an amorphous film, so those and their trends with composition are unchecked. r²SCAN and HSE06 make H a shallow donor in crystalline ZnO, In₂O₃ and β-Ga₂O₃, as H or muonium is observed to be, while DD-PBE0 and HISS put its (+1/−1) level 0.3 eV under β-Ga₂O₃'s conduction edge. In dense amorphous InGaZnO₄ each method makes the lowest H⁺ stabler than the lowest H⁻ up to the conduction edge, in all eight cells, and in HSE06 no neutral atom was stable at any of 58 sites, as measured carriers and muons imply. A hydroxyl beside two trapped electrons, which was searched after that check, is stabler than the cell's lowest H⁺ at the edge in one of them in DD-PBE0 and HISS, and in none in r²SCAN or HSE06. With no bar set, H⁻'s filled level there (at the 50 or so sites where it stood out from the valence band) was on average 27% shallower in HSE06 than a measured state that grows with H but may be OH's, and 3 to 6% deeper in HISS and DD-PBE0. Five of hydrogen's harmonic wavenumbers in crystalline ZnO and In₂O₃ were 5.3% from measured ones in r²SCAN (root mean square, with the stretches' anharmonicity taken out), which just misses our bar of 5%. HSE06's gap of amorphous InGaZnO₄ is 21% under measured ones, and DD-PBE0's and HISS's are 8 to 9% over."], "members": [{"member": "In:Ga:Zn = 1:0:1, cooled at 10 K/ps", "note": "7 cells have it, and the standard error is about 0.09. In 6 of those cells it rests on a trap that is shallow in r²SCAN, and half or more of such forms ionised in a larger cell.", "r²SCAN": 0.93, "HSE06": 0.78, "DD-PBE0": 0.48, "HISS": 0.5, "HSE06, relaxed": 0.73}, {"member": "In:Ga:Zn = 2:1:2, cooled at 10 K/ps", "note": "6 cells have it, and the standard error is about 0.04. In 4 of those cells it rests on a trap that is shallow in r²SCAN, and half or more of such forms ionised in a larger cell.", "r²SCAN": 0.94, "HSE06": 0.76, "DD-PBE0": 0.41, "HISS": 0.49, "HSE06, relaxed": 0.71}, {"member": "In:Ga:Zn = 1:1:1, cooled at 10 K/ps", "note": "8 cells have it, and the standard error is about 0.06. In 4 of those cells it rests on a trap that is shallow in r²SCAN, and half or more of such forms ionised in a larger cell.", "r²SCAN": 0.76, "HSE06": 0.56, "DD-PBE0": 0.17, "HISS": 0.27, "HSE06, relaxed": 0.53}, {"member": "In:Ga:Zn = 1:2:1, cooled at 10 K/ps", "note": "8 cells have it, and the standard error is about 0.08.", "r²SCAN": 0.64, "HSE06": 0.43, "DD-PBE0": 0.0, "HISS": 0.15, "HSE06, relaxed": 0.39}, {"member": "In:Ga:Zn = 1:4:1, cooled at 10 K/ps", "note": "8 cells have it, and the standard error is about 0.05. In 1 of those cells it rests on a trap that is shallow in r²SCAN, and half or more of such forms ionised in a larger cell.", "r²SCAN": 0.5, "HSE06": 0.28, "DD-PBE0": -0.19, "HISS": -0.05, "HSE06, relaxed": 0.25}], "agreement": {"margin": 0.13, "all methods": {"on_each_member's_sign": {"agree": 3, "disagree": 1, "too_close_to_tell": 1}, "on_each_pair's_order": {"agree": 8, "disagree": 0, "too_close_to_tell": 2}}, "HSE06 against r²SCAN": {"on_each_member's_sign": {"agree": 5, "disagree": 0}, "on_each_pair's_order": {"agree": 8, "disagree": 0, "too_close_to_tell": 2}, "mean_difference": -0.192, "mean_absolute_difference_as_percent_of_the_mean_size": 25.5, "mean_absolute_difference_in_changes_between_members_as_percent_of_their_mean_size": 14.5}, "DD-PBE0 against r²SCAN": {"on_each_member's_sign": {"agree": 3, "disagree": 1, "too_close_to_tell": 1}, "on_each_pair's_order": {"agree": 8, "disagree": 0, "too_close_to_tell": 2}, "mean_difference": -0.58, "mean_absolute_difference_as_percent_of_the_mean_size": 76.9, "mean_absolute_difference_in_changes_between_members_as_percent_of_their_mean_size": 50.4}, "HISS against r²SCAN": {"on_each_member's_sign": {"agree": 4, "disagree": 0, "too_close_to_tell": 1}, "on_each_pair's_order": {"agree": 8, "disagree": 0, "too_close_to_tell": 2}, "mean_difference": -0.482, "mean_absolute_difference_as_percent_of_the_mean_size": 63.9, "mean_absolute_difference_in_changes_between_members_as_percent_of_their_mean_size": 23.9}, "HSE06, relaxed against r²SCAN": {"on_each_member's_sign": {"agree": 5, "disagree": 0}, "on_each_pair's_order": {"agree": 8, "disagree": 0, "too_close_to_tell": 2}, "mean_difference": -0.232, "mean_absolute_difference_as_percent_of_the_mean_size": 30.8, "mean_absolute_difference_in_changes_between_members_as_percent_of_their_mean_size": 10.3}}}, {"quantity": "the mean over cells of a cell's lowest formation energy at charge +1, with the Fermi level at the conduction edge, in eV", "methods_and_checks": ["Plane-wave PAW DFT, in periodic amorphous cells of about 72 metal atoms that a learned potential quenched and r²SCAN relaxed. r²SCAN found the structures, and the hybrids are single points there. DD-PBE0 has 1/ε∞ of exact exchange, and HISS is a double range-separated hybrid. \"HSE06, relaxed\" is no single point, but has each structure converged again in HSE06. The hybrids ran only at each cell's weightiest sites and saddles, of which there are mostly 10 to 25. The film wasn't annealed about the proton. At −1, H may be H⁻ on metal, or a hydroxyl beside two electrons that metals trap, which in In–Ga–Zn oxides is usually the lower. The methods share their cells, so they can agree on a difference that is only the cells' scatter, and the margin is only about one standard error of a difference. A formation energy has the Fermi level at the same method's conduction edge, with the atoms at rest, counts O from ½O₂ and H from ½H₂, and has Kumagai and Oba's correction for a charge's images, as the mean over the cell's converged structures at that charge. The level is the Fermi level at which the lowest forms that were found at the two charges tie, wherever they lie in the cell. It's counted from that edge, so one in the gap is negative. We found no measured thermodynamic level or formation energy of this defect in an amorphous film, so those and their trends with composition are unchecked. r²SCAN and HSE06 make H a shallow donor in crystalline ZnO, In₂O₃ and β-Ga₂O₃, as H or muonium is observed to be, while DD-PBE0 and HISS put its (+1/−1) level 0.3 eV under β-Ga₂O₃'s conduction edge. In dense amorphous InGaZnO₄ each method makes the lowest H⁺ stabler than the lowest H⁻ up to the conduction edge, in all eight cells, and in HSE06 no neutral atom was stable at any of 58 sites, as measured carriers and muons imply. A hydroxyl beside two trapped electrons, which was searched after that check, is stabler than the cell's lowest H⁺ at the edge in one of them in DD-PBE0 and HISS, and in none in r²SCAN or HSE06. With no bar set, H⁻'s filled level there (at the 50 or so sites where it stood out from the valence band) was on average 27% shallower in HSE06 than a measured state that grows with H but may be OH's, and 3 to 6% deeper in HISS and DD-PBE0. Five of hydrogen's harmonic wavenumbers in crystalline ZnO and In₂O₃ were 5.3% from measured ones in r²SCAN (root mean square, with the stretches' anharmonicity taken out), which just misses our bar of 5%. HSE06's gap of amorphous InGaZnO₄ is 21% under measured ones, and DD-PBE0's and HISS's are 8 to 9% over."], "members": [{"member": "In:Ga:Zn = 1:0:1, cooled at 10 K/ps", "note": "7 cells have it, and the standard error is about 0.06.", "r²SCAN": -1.51, "HSE06": -1.39, "DD-PBE0": -1.1, "HISS": -1.11, "HSE06, relaxed": -1.35}, {"member": "In:Ga:Zn = 2:1:2, cooled at 10 K/ps", "note": "6 cells have it, and the standard error is about 0.06.", "r²SCAN": -1.44, "HSE06": -1.3, "DD-PBE0": -0.96, "HISS": -1.07, "HSE06, relaxed": -1.26}, {"member": "In:Ga:Zn = 1:1:1, cooled at 10 K/ps", "note": "8 cells have it, and the standard error is about 0.05.", "r²SCAN": -1.23, "HSE06": -1.07, "DD-PBE0": -0.68, "HISS": -0.78, "HSE06, relaxed": -1.03}, {"member": "In:Ga:Zn = 1:2:1, cooled at 10 K/ps", "note": "8 cells have it, and the standard error is about 0.07.", "r²SCAN": -1.08, "HSE06": -0.89, "DD-PBE0": -0.47, "HISS": -0.6, "HSE06, relaxed": -0.85}, {"member": "In:Ga:Zn = 1:4:1, cooled at 10 K/ps", "note": "8 cells have it, and the standard error is about 0.06.", "r²SCAN": -0.87, "HSE06": -0.69, "DD-PBE0": -0.24, "HISS": -0.43, "HSE06, relaxed": -0.67}], "agreement": {"margin": 0.09, "all methods": {"on_each_member's_sign": {"agree": 5, "disagree": 0}, "on_each_pair's_order": {"agree": 9, "disagree": 0, "too_close_to_tell": 1}}, "HSE06 against r²SCAN": {"on_each_member's_sign": {"agree": 5, "disagree": 0}, "on_each_pair's_order": {"agree": 9, "disagree": 0, "too_close_to_tell": 1}, "mean_difference": 0.158, "mean_absolute_difference_as_percent_of_the_mean_size": 12.9, "mean_absolute_difference_in_changes_between_members_as_percent_of_their_mean_size": 11.0}, "DD-PBE0 against r²SCAN": {"on_each_member's_sign": {"agree": 5, "disagree": 0}, "on_each_pair's_order": {"agree": 9, "disagree": 0, "too_close_to_tell": 1}, "mean_difference": 0.536, "mean_absolute_difference_as_percent_of_the_mean_size": 43.7, "mean_absolute_difference_in_changes_between_members_as_percent_of_their_mean_size": 34.8}, "HISS against r²SCAN": {"on_each_member's_sign": {"agree": 5, "disagree": 0}, "on_each_pair's_order": {"agree": 9, "disagree": 0, "too_close_to_tell": 1}, "mean_difference": 0.428, "mean_absolute_difference_as_percent_of_the_mean_size": 34.9, "mean_absolute_difference_in_changes_between_members_as_percent_of_their_mean_size": 16.5}, "HSE06, relaxed against r²SCAN": {"on_each_member's_sign": {"agree": 5, "disagree": 0}, "on_each_pair's_order": {"agree": 9, "disagree": 0, "too_close_to_tell": 1}, "mean_difference": 0.194, "mean_absolute_difference_as_percent_of_the_mean_size": 15.8, "mean_absolute_difference_in_changes_between_members_as_percent_of_their_mean_size": 9.8}}}, {"quantity": "the mean over cells of a cell's lowest formation energy at charge −1 as H⁻, with the Fermi level at the conduction edge, in eV", "methods_and_checks": ["Plane-wave PAW DFT, in periodic amorphous cells of about 72 metal atoms that a learned potential quenched and r²SCAN relaxed. r²SCAN found the structures, and the hybrids are single points there. DD-PBE0 has 1/ε∞ of exact exchange, and HISS is a double range-separated hybrid. \"HSE06, relaxed\" is no single point, but has each structure converged again in HSE06. The hybrids ran only at each cell's weightiest sites and saddles, of which there are mostly 10 to 25. The film wasn't annealed about the proton. At −1, H may be H⁻ on metal, or a hydroxyl beside two electrons that metals trap, which in In–Ga–Zn oxides is usually the lower. The methods share their cells, so they can agree on a difference that is only the cells' scatter, and the margin is only about one standard error of a difference. A formation energy has the Fermi level at the same method's conduction edge, with the atoms at rest, counts O from ½O₂ and H from ½H₂, and has Kumagai and Oba's correction for a charge's images, as the mean over the cell's converged structures at that charge. The level is the Fermi level at which the lowest forms that were found at the two charges tie, wherever they lie in the cell. It's counted from that edge, so one in the gap is negative. We found no measured thermodynamic level or formation energy of this defect in an amorphous film, so those and their trends with composition are unchecked. r²SCAN and HSE06 make H a shallow donor in crystalline ZnO, In₂O₃ and β-Ga₂O₃, as H or muonium is observed to be, while DD-PBE0 and HISS put its (+1/−1) level 0.3 eV under β-Ga₂O₃'s conduction edge. In dense amorphous InGaZnO₄ each method makes the lowest H⁺ stabler than the lowest H⁻ up to the conduction edge, in all eight cells, and in HSE06 no neutral atom was stable at any of 58 sites, as measured carriers and muons imply. A hydroxyl beside two trapped electrons, which was searched after that check, is stabler than the cell's lowest H⁺ at the edge in one of them in DD-PBE0 and HISS, and in none in r²SCAN or HSE06. With no bar set, H⁻'s filled level there (at the 50 or so sites where it stood out from the valence band) was on average 27% shallower in HSE06 than a measured state that grows with H but may be OH's, and 3 to 6% deeper in HISS and DD-PBE0. Five of hydrogen's harmonic wavenumbers in crystalline ZnO and In₂O₃ were 5.3% from measured ones in r²SCAN (root mean square, with the stretches' anharmonicity taken out), which just misses our bar of 5%. HSE06's gap of amorphous InGaZnO₄ is 21% under measured ones, and DD-PBE0's and HISS's are 8 to 9% over."], "members": [{"member": "In:Ga:Zn = 1:0:1, cooled at 10 K/ps", "note": "7 cells have it, and the standard error is about 0.08.", "r²SCAN": 0.97, "HSE06": 0.86, "DD-PBE0": 0.56, "HISS": 0.46, "HSE06, relaxed": 0.81}, {"member": "In:Ga:Zn = 2:1:2, cooled at 10 K/ps", "note": "7 cells have it, and the standard error is about 0.09.", "r²SCAN": 0.95, "HSE06": 0.8, "DD-PBE0": 0.42, "HISS": 0.4, "HSE06, relaxed": 0.76}, {"member": "In:Ga:Zn = 1:1:1, cooled at 10 K/ps", "note": "8 cells have it, and the standard error is about 0.06.", "r²SCAN": 0.78, "HSE06": 0.61, "DD-PBE0": 0.19, "HISS": 0.18, "HSE06, relaxed": 0.58}, {"member": "In:Ga:Zn = 1:2:1, cooled at 10 K/ps", "note": "8 cells have it, and the standard error is about 0.12.", "r²SCAN": 0.57, "HSE06": 0.41, "DD-PBE0": -0.05, "HISS": 0.0, "HSE06, relaxed": 0.37}, {"member": "In:Ga:Zn = 1:4:1, cooled at 10 K/ps", "note": "8 cells have it, and the standard error is about 0.09.", "r²SCAN": 0.44, "HSE06": 0.26, "DD-PBE0": -0.25, "HISS": -0.2, "HSE06, relaxed": 0.22}], "agreement": {"margin": 0.17, "all methods": {"on_each_member's_sign": {"agree": 3, "disagree": 1, "too_close_to_tell": 1}, "on_each_pair's_order": {"agree": 7, "disagree": 0, "too_close_to_tell": 3}}, "HSE06 against r²SCAN": {"on_each_member's_sign": {"agree": 5, "disagree": 0}, "on_each_pair's_order": {"agree": 7, "disagree": 0, "too_close_to_tell": 3}, "mean_difference": -0.154, "mean_absolute_difference_as_percent_of_the_mean_size": 20.8, "mean_absolute_difference_in_changes_between_members_as_percent_of_their_mean_size": 11.1}, "DD-PBE0 against r²SCAN": {"on_each_member's_sign": {"agree": 3, "disagree": 1, "too_close_to_tell": 1}, "on_each_pair's_order": {"agree": 7, "disagree": 0, "too_close_to_tell": 3}, "mean_difference": -0.568, "mean_absolute_difference_as_percent_of_the_mean_size": 76.5, "mean_absolute_difference_in_changes_between_members_as_percent_of_their_mean_size": 45.1}, "HISS against r²SCAN": {"on_each_member's_sign": {"agree": 3, "disagree": 1, "too_close_to_tell": 1}, "on_each_pair's_order": {"agree": 7, "disagree": 0, "too_close_to_tell": 3}, "mean_difference": -0.574, "mean_absolute_difference_as_percent_of_the_mean_size": 77.4, "mean_absolute_difference_in_changes_between_members_as_percent_of_their_mean_size": 21.5}, "HSE06, relaxed against r²SCAN": {"on_each_member's_sign": {"agree": 5, "disagree": 0}, "on_each_pair's_order": {"agree": 7, "disagree": 0, "too_close_to_tell": 3}, "mean_difference": -0.194, "mean_absolute_difference_as_percent_of_the_mean_size": 26.1, "mean_absolute_difference_in_changes_between_members_as_percent_of_their_mean_size": 9.0}}}, {"quantity": "the mean over cells of the long-range barrier at charge +1, in eV", "methods_and_checks": ["Plane-wave PAW DFT, in periodic amorphous cells of about 72 metal atoms that a learned potential quenched and r²SCAN relaxed. r²SCAN found the structures, and the hybrids are single points there. DD-PBE0 has 1/ε∞ of exact exchange, and HISS is a double range-separated hybrid. \"HSE06, relaxed\" is no single point, but has each structure converged again in HSE06. The hybrids ran only at each cell's weightiest sites and saddles, of which there are mostly 10 to 25. The film wasn't annealed about the proton. At −1, H may be H⁻ on metal, or a hydroxyl beside two electrons that metals trap, which in In–Ga–Zn oxides is usually the lower. The methods share their cells, so they can agree on a difference that is only the cells' scatter, and the margin is only about one standard error of a difference. D is the diffusivity of one defect of charge +1 on a cell's network of hops, and the barrier is that of the lowest way across it. D at the edge is for the Fermi level at the conduction edge, if the proton freely becomes the cell's lowest hydride or, where that was searched, its lowest hydroxyl beside two trapped electrons, which are assumed not to move. It counts H's own three modes in each. A hydride can in fact hop, which may raise it by several decades where the (+1/−1) level is in the gap, while a lower form at −1 would lower it. For H⁺ in crystalline In₂O₃, HSE06's diffusivity at 450 °C was 6 times the measured one, within our bar of 30 times, but its activation energy was 44% (0.21 eV) too high, which misses our bar of 25%. In amorphous InGaZnO₄, HSE06's diffusivity (a geometric mean of eight cells) was off from four measured ones by a factor of 12 (from the logarithms' root mean square), within the bar of 30, being about 12 times too low at 100 °C and 19 times too high at 400. Its activation energy was 54% (0.44 eV) over the slope through those four, which misses the bar of 25%, and the other methods' were 46 to 68% over. The search was widened after the first comparison, in which HSE06 had a factor of 14 and 61%. The four are from one study, by way of a later paper's figure, of films rich in H whose ratio we took to be 1:1:1, and don't lie on one line: deuterium's slope up to 200 °C is 0.89 eV, and H's from 300 °C is 1.29. In crystalline ZnO, where we set no bar as measured slopes disagree, HSE06's diffusivity at 300 °C was about 85 times two measured ones, which traps may lower. Models of films' anneals and transistors' drift that were built on like calculations have missed their tests against measurements."], "members": [{"member": "In:Ga:Zn = 1:0:1, cooled at 10 K/ps", "note": "7 cells have it, and the standard error is about 0.05.", "r²SCAN": 1.22, "HSE06": 1.25, "DD-PBE0": 1.25, "HISS": 1.35, "HSE06, relaxed": 1.25}, {"member": "In:Ga:Zn = 2:1:2, cooled at 10 K/ps", "note": "6 cells have it, and the standard error is about 0.07.", "r²SCAN": 1.28, "HSE06": 1.34, "DD-PBE0": 1.35, "HISS": 1.45, "HSE06, relaxed": 1.33}, {"member": "In:Ga:Zn = 1:1:1, cooled at 10 K/ps", "note": "8 cells have it, and the standard error is about 0.07.", "r²SCAN": 1.28, "HSE06": 1.35, "DD-PBE0": 1.37, "HISS": 1.45, "HSE06, relaxed": 1.35}, {"member": "In:Ga:Zn = 1:2:1, cooled at 10 K/ps", "note": "8 cells have it, and the standard error is about 0.06.", "r²SCAN": 1.3, "HSE06": 1.3, "DD-PBE0": 1.33, "HISS": 1.41, "HSE06, relaxed": 1.3}, {"member": "In:Ga:Zn = 1:4:1, cooled at 10 K/ps", "note": "8 cells have it, and the standard error is about 0.04.", "r²SCAN": 1.39, "HSE06": 1.42, "DD-PBE0": 1.45, "HISS": 1.54, "HSE06, relaxed": 1.42}], "agreement": {"margin": 0.09, "all methods": {"on_each_member's_sign": {"agree": 5, "disagree": 0}, "on_each_pair's_order": {"agree": 1, "disagree": 0, "too_close_to_tell": 9}}, "HSE06 against r²SCAN": {"on_each_member's_sign": {"agree": 5, "disagree": 0}, "on_each_pair's_order": {"agree": 1, "disagree": 0, "too_close_to_tell": 9}, "mean_difference": 0.038, "mean_absolute_difference_as_percent_of_the_mean_size": 2.9, "mean_absolute_difference_in_changes_between_members_as_percent_of_their_mean_size": null}, "DD-PBE0 against r²SCAN": {"on_each_member's_sign": {"agree": 5, "disagree": 0}, "on_each_pair's_order": {"agree": 2, "disagree": 0, "too_close_to_tell": 8}, "mean_difference": 0.056, "mean_absolute_difference_as_percent_of_the_mean_size": 4.3, "mean_absolute_difference_in_changes_between_members_as_percent_of_their_mean_size": null}, "HISS against r²SCAN": {"on_each_member's_sign": {"agree": 5, "disagree": 0}, "on_each_pair's_order": {"agree": 1, "disagree": 0, "too_close_to_tell": 9}, "mean_difference": 0.146, "mean_absolute_difference_as_percent_of_the_mean_size": 11.3, "mean_absolute_difference_in_changes_between_members_as_percent_of_their_mean_size": null}, "HSE06, relaxed against r²SCAN": {"on_each_member's_sign": {"agree": 5, "disagree": 0}, "on_each_pair's_order": {"agree": 1, "disagree": 0, "too_close_to_tell": 9}, "mean_difference": 0.036, "mean_absolute_difference_as_percent_of_the_mean_size": 2.8, "mean_absolute_difference_in_changes_between_members_as_percent_of_their_mean_size": null}}}, {"quantity": "the mean over cells of the formation energy at charge +1 at the top of the lowest way of hops across a cell, with the Fermi level at the conduction edge, in eV", "methods_and_checks": ["Plane-wave PAW DFT, in periodic amorphous cells of about 72 metal atoms that a learned potential quenched and r²SCAN relaxed. r²SCAN found the structures, and the hybrids are single points there. DD-PBE0 has 1/ε∞ of exact exchange, and HISS is a double range-separated hybrid. \"HSE06, relaxed\" is no single point, but has each structure converged again in HSE06. The hybrids ran only at each cell's weightiest sites and saddles, of which there are mostly 10 to 25. The film wasn't annealed about the proton. At −1, H may be H⁻ on metal, or a hydroxyl beside two electrons that metals trap, which in In–Ga–Zn oxides is usually the lower. The methods share their cells, so they can agree on a difference that is only the cells' scatter, and the margin is only about one standard error of a difference. A formation energy has the Fermi level at the same method's conduction edge, with the atoms at rest, counts O from ½O₂ and H from ½H₂, and has Kumagai and Oba's correction for a charge's images, as the mean over the cell's converged structures at that charge. The level is the Fermi level at which the lowest forms that were found at the two charges tie, wherever they lie in the cell. It's counted from that edge, so one in the gap is negative. For H⁺ in crystalline In₂O₃, HSE06's diffusivity at 450 °C was 6 times the measured one, within our bar of 30 times, but its activation energy was 44% (0.21 eV) too high, which misses our bar of 25%. In amorphous InGaZnO₄, HSE06's diffusivity (a geometric mean of eight cells) was off from four measured ones by a factor of 12 (from the logarithms' root mean square), within the bar of 30, being about 12 times too low at 100 °C and 19 times too high at 400. Its activation energy was 54% (0.44 eV) over the slope through those four, which misses the bar of 25%, and the other methods' were 46 to 68% over. The search was widened after the first comparison, in which HSE06 had a factor of 14 and 61%. The four are from one study, by way of a later paper's figure, of films rich in H whose ratio we took to be 1:1:1, and don't lie on one line: deuterium's slope up to 200 °C is 0.89 eV, and H's from 300 °C is 1.29. In crystalline ZnO, where we set no bar as measured slopes disagree, HSE06's diffusivity at 300 °C was about 85 times two measured ones, which traps may lower. Models of films' anneals and transistors' drift that were built on like calculations have missed their tests against measurements."], "members": [{"member": "In:Ga:Zn = 1:0:1, cooled at 10 K/ps", "note": "7 cells have it, and the standard error is about 0.03.", "r²SCAN": -0.29, "HSE06": -0.14, "DD-PBE0": 0.15, "HISS": 0.24, "HSE06, relaxed": -0.11}, {"member": "In:Ga:Zn = 2:1:2, cooled at 10 K/ps", "note": "6 cells have it, and the standard error is about 0.05.", "r²SCAN": -0.17, "HSE06": 0.04, "DD-PBE0": 0.4, "HISS": 0.38, "HSE06, relaxed": 0.06}, {"member": "In:Ga:Zn = 1:1:1, cooled at 10 K/ps", "note": "8 cells have it, and the standard error is about 0.03.", "r²SCAN": 0.05, "HSE06": 0.28, "DD-PBE0": 0.69, "HISS": 0.67, "HSE06, relaxed": 0.31}, {"member": "In:Ga:Zn = 1:2:1, cooled at 10 K/ps", "note": "8 cells have it, and the standard error is about 0.05.", "r²SCAN": 0.22, "HSE06": 0.41, "DD-PBE0": 0.86, "HISS": 0.81, "HSE06, relaxed": 0.45}, {"member": "In:Ga:Zn = 1:4:1, cooled at 10 K/ps", "note": "8 cells have it, and the standard error is about 0.05.", "r²SCAN": 0.51, "HSE06": 0.73, "DD-PBE0": 1.2, "HISS": 1.11, "HSE06, relaxed": 0.76}], "agreement": {"margin": 0.08, "all methods": {"on_each_member's_sign": {"agree": 2, "disagree": 2, "too_close_to_tell": 1}, "on_each_pair's_order": {"agree": 10, "disagree": 0}}, "HSE06 against r²SCAN": {"on_each_member's_sign": {"agree": 3, "disagree": 0, "too_close_to_tell": 2}, "on_each_pair's_order": {"agree": 10, "disagree": 0}, "mean_difference": 0.2, "mean_absolute_difference_as_percent_of_the_mean_size": 80.6, "mean_absolute_difference_in_changes_between_members_as_percent_of_their_mean_size": 9.5}, "DD-PBE0 against r²SCAN": {"on_each_member's_sign": {"agree": 2, "disagree": 2, "too_close_to_tell": 1}, "on_each_pair's_order": {"agree": 10, "disagree": 0}, "mean_difference": 0.596, "mean_absolute_difference_as_percent_of_the_mean_size": 240.3, "mean_absolute_difference_in_changes_between_members_as_percent_of_their_mean_size": 28.6}, "HISS against r²SCAN": {"on_each_member's_sign": {"agree": 2, "disagree": 2, "too_close_to_tell": 1}, "on_each_pair's_order": {"agree": 10, "disagree": 0}, "mean_difference": 0.578, "mean_absolute_difference_as_percent_of_the_mean_size": 233.1, "mean_absolute_difference_in_changes_between_members_as_percent_of_their_mean_size": 11.6}, "HSE06, relaxed against r²SCAN": {"on_each_member's_sign": {"agree": 3, "disagree": 0, "too_close_to_tell": 2}, "on_each_pair's_order": {"agree": 10, "disagree": 0}, "mean_difference": 0.23, "mean_absolute_difference_as_percent_of_the_mean_size": 92.7, "mean_absolute_difference_in_changes_between_members_as_percent_of_their_mean_size": 9.0}}}, {"quantity": "the mean over cells of log10 of D, in cm²/s, at 300 °C", "methods_and_checks": ["Plane-wave PAW DFT, in periodic amorphous cells of about 72 metal atoms that a learned potential quenched and r²SCAN relaxed. r²SCAN found the structures, and the hybrids are single points there. DD-PBE0 has 1/ε∞ of exact exchange, and HISS is a double range-separated hybrid. \"HSE06, relaxed\" is no single point, but has each structure converged again in HSE06. The hybrids ran only at each cell's weightiest sites and saddles, of which there are mostly 10 to 25. The film wasn't annealed about the proton. At −1, H may be H⁻ on metal, or a hydroxyl beside two electrons that metals trap, which in In–Ga–Zn oxides is usually the lower. The methods share their cells, so they can agree on a difference that is only the cells' scatter, and the margin is only about one standard error of a difference. D is the diffusivity of one defect of charge +1 on a cell's network of hops, and the barrier is that of the lowest way across it. D at the edge is for the Fermi level at the conduction edge, if the proton freely becomes the cell's lowest hydride or, where that was searched, its lowest hydroxyl beside two trapped electrons, which are assumed not to move. It counts H's own three modes in each. A hydride can in fact hop, which may raise it by several decades where the (+1/−1) level is in the gap, while a lower form at −1 would lower it. For H⁺ in crystalline In₂O₃, HSE06's diffusivity at 450 °C was 6 times the measured one, within our bar of 30 times, but its activation energy was 44% (0.21 eV) too high, which misses our bar of 25%. In amorphous InGaZnO₄, HSE06's diffusivity (a geometric mean of eight cells) was off from four measured ones by a factor of 12 (from the logarithms' root mean square), within the bar of 30, being about 12 times too low at 100 °C and 19 times too high at 400. Its activation energy was 54% (0.44 eV) over the slope through those four, which misses the bar of 25%, and the other methods' were 46 to 68% over. The search was widened after the first comparison, in which HSE06 had a factor of 14 and 61%. The four are from one study, by way of a later paper's figure, of films rich in H whose ratio we took to be 1:1:1, and don't lie on one line: deuterium's slope up to 200 °C is 0.89 eV, and H's from 300 °C is 1.29. In crystalline ZnO, where we set no bar as measured slopes disagree, HSE06's diffusivity at 300 °C was about 85 times two measured ones, which traps may lower. Models of films' anneals and transistors' drift that were built on like calculations have missed their tests against measurements."], "members": [{"member": "In:Ga:Zn = 1:0:1, cooled at 10 K/ps", "note": "7 cells have it, and the standard error is about 0.5.", "r²SCAN": -11.9, "HSE06": -11.9, "DD-PBE0": -11.9, "HISS": -12.3, "HSE06, relaxed": -11.9}, {"member": "In:Ga:Zn = 2:1:2, cooled at 10 K/ps", "note": "6 cells have it, and the standard error is about 0.5.", "r²SCAN": -12.0, "HSE06": -12.2, "DD-PBE0": -12.3, "HISS": -13.0, "HSE06, relaxed": -12.1}, {"member": "In:Ga:Zn = 1:1:1, cooled at 10 K/ps", "note": "8 cells have it, and the standard error is about 0.5.", "r²SCAN": -12.0, "HSE06": -12.5, "DD-PBE0": -12.6, "HISS": -13.4, "HSE06, relaxed": -12.4}, {"member": "In:Ga:Zn = 1:2:1, cooled at 10 K/ps", "note": "8 cells have it, and the standard error is about 0.5.", "r²SCAN": -12.3, "HSE06": -12.3, "DD-PBE0": -12.4, "HISS": -12.9, "HSE06, relaxed": -12.3}, {"member": "In:Ga:Zn = 1:4:1, cooled at 10 K/ps", "note": "8 cells have it, and the standard error is about 0.4.", "r²SCAN": -13.0, "HSE06": -13.3, "DD-PBE0": -13.4, "HISS": -14.3, "HSE06, relaxed": -13.3}], "agreement": {"margin": 0.73, "all methods": {"on_each_member's_sign": {"agree": 5, "disagree": 0}, "on_each_pair's_order": {"agree": 3, "disagree": 0, "too_close_to_tell": 7}}, "HSE06 against r²SCAN": {"on_each_member's_sign": {"agree": 5, "disagree": 0}, "on_each_pair's_order": {"agree": 3, "disagree": 0, "too_close_to_tell": 7}, "mean_difference": -0.2, "mean_absolute_difference_as_percent_of_the_mean_size": 1.6, "mean_absolute_difference_in_changes_between_members_as_percent_of_their_mean_size": null}, "DD-PBE0 against r²SCAN": {"on_each_member's_sign": {"agree": 5, "disagree": 0}, "on_each_pair's_order": {"agree": 3, "disagree": 0, "too_close_to_tell": 7}, "mean_difference": -0.28, "mean_absolute_difference_as_percent_of_the_mean_size": 2.3, "mean_absolute_difference_in_changes_between_members_as_percent_of_their_mean_size": null}, "HISS against r²SCAN": {"on_each_member's_sign": {"agree": 5, "disagree": 0}, "on_each_pair's_order": {"agree": 3, "disagree": 0, "too_close_to_tell": 7}, "mean_difference": -0.94, "mean_absolute_difference_as_percent_of_the_mean_size": 7.7, "mean_absolute_difference_in_changes_between_members_as_percent_of_their_mean_size": null}, "HSE06, relaxed against r²SCAN": {"on_each_member's_sign": {"agree": 5, "disagree": 0}, "on_each_pair's_order": {"agree": 3, "disagree": 0, "too_close_to_tell": 7}, "mean_difference": -0.16, "mean_absolute_difference_as_percent_of_the_mean_size": 1.3, "mean_absolute_difference_in_changes_between_members_as_percent_of_their_mean_size": null}}}, {"quantity": "the mean over cells of log10 of D at the edge, in cm²/s, at 300 °C", "methods_and_checks": ["Plane-wave PAW DFT, in periodic amorphous cells of about 72 metal atoms that a learned potential quenched and r²SCAN relaxed. r²SCAN found the structures, and the hybrids are single points there. DD-PBE0 has 1/ε∞ of exact exchange, and HISS is a double range-separated hybrid. \"HSE06, relaxed\" is no single point, but has each structure converged again in HSE06. The hybrids ran only at each cell's weightiest sites and saddles, of which there are mostly 10 to 25. The film wasn't annealed about the proton. At −1, H may be H⁻ on metal, or a hydroxyl beside two electrons that metals trap, which in In–Ga–Zn oxides is usually the lower. The methods share their cells, so they can agree on a difference that is only the cells' scatter, and the margin is only about one standard error of a difference. D is the diffusivity of one defect of charge +1 on a cell's network of hops, and the barrier is that of the lowest way across it. D at the edge is for the Fermi level at the conduction edge, if the proton freely becomes the cell's lowest hydride or, where that was searched, its lowest hydroxyl beside two trapped electrons, which are assumed not to move. It counts H's own three modes in each. A hydride can in fact hop, which may raise it by several decades where the (+1/−1) level is in the gap, while a lower form at −1 would lower it. For H⁺ in crystalline In₂O₃, HSE06's diffusivity at 450 °C was 6 times the measured one, within our bar of 30 times, but its activation energy was 44% (0.21 eV) too high, which misses our bar of 25%. In amorphous InGaZnO₄, HSE06's diffusivity (a geometric mean of eight cells) was off from four measured ones by a factor of 12 (from the logarithms' root mean square), within the bar of 30, being about 12 times too low at 100 °C and 19 times too high at 400. Its activation energy was 54% (0.44 eV) over the slope through those four, which misses the bar of 25%, and the other methods' were 46 to 68% over. The search was widened after the first comparison, in which HSE06 had a factor of 14 and 61%. The four are from one study, by way of a later paper's figure, of films rich in H whose ratio we took to be 1:1:1, and don't lie on one line: deuterium's slope up to 200 °C is 0.89 eV, and H's from 300 °C is 1.29. In crystalline ZnO, where we set no bar as measured slopes disagree, HSE06's diffusivity at 300 °C was about 85 times two measured ones, which traps may lower. Models of films' anneals and transistors' drift that were built on like calculations have missed their tests against measurements."], "members": [{"member": "In:Ga:Zn = 1:0:1, cooled at 10 K/ps", "note": "7 cells have it, and the standard error is about 0.5.", "r²SCAN": -11.9, "HSE06": -11.9, "DD-PBE0": -11.9, "HISS": -12.3, "HSE06, relaxed": -11.9}, {"member": "In:Ga:Zn = 2:1:2, cooled at 10 K/ps", "note": "6 cells have it, and the standard error is about 0.5.", "r²SCAN": -12.0, "HSE06": -12.2, "DD-PBE0": -12.3, "HISS": -13.0, "HSE06, relaxed": -12.1}, {"member": "In:Ga:Zn = 1:1:1, cooled at 10 K/ps", "note": "8 cells have it, and the standard error is about 0.5.", "r²SCAN": -12.0, "HSE06": -12.5, "DD-PBE0": -13.0, "HISS": -13.7, "HSE06, relaxed": -12.4}, {"member": "In:Ga:Zn = 1:2:1, cooled at 10 K/ps", "note": "8 cells have it, and the standard error is about 0.7.", "r²SCAN": -12.3, "HSE06": -12.3, "DD-PBE0": -13.8, "HISS": -13.7, "HSE06, relaxed": -12.3}, {"member": "In:Ga:Zn = 1:4:1, cooled at 10 K/ps", "note": "8 cells have it, and the standard error is about 0.4.", "r²SCAN": -13.0, "HSE06": -13.3, "DD-PBE0": -16.7, "HISS": -15.9, "HSE06, relaxed": -13.3}], "agreement": {"margin": 0.95, "all methods": {"on_each_member's_sign": {"agree": 5, "disagree": 0}, "on_each_pair's_order": {"agree": 2, "disagree": 0, "too_close_to_tell": 8}}, "HSE06 against r²SCAN": {"on_each_member's_sign": {"agree": 5, "disagree": 0}, "on_each_pair's_order": {"agree": 2, "disagree": 0, "too_close_to_tell": 8}, "mean_difference": -0.2, "mean_absolute_difference_as_percent_of_the_mean_size": 1.6, "mean_absolute_difference_in_changes_between_members_as_percent_of_their_mean_size": null}, "DD-PBE0 against r²SCAN": {"on_each_member's_sign": {"agree": 5, "disagree": 0}, "on_each_pair's_order": {"agree": 3, "disagree": 0, "too_close_to_tell": 7}, "mean_difference": -1.3, "mean_absolute_difference_as_percent_of_the_mean_size": 10.6, "mean_absolute_difference_in_changes_between_members_as_percent_of_their_mean_size": null}, "HISS against r²SCAN": {"on_each_member's_sign": {"agree": 5, "disagree": 0}, "on_each_pair's_order": {"agree": 3, "disagree": 0, "too_close_to_tell": 7}, "mean_difference": -1.48, "mean_absolute_difference_as_percent_of_the_mean_size": 12.1, "mean_absolute_difference_in_changes_between_members_as_percent_of_their_mean_size": null}, "HSE06, relaxed against r²SCAN": {"on_each_member's_sign": {"agree": 5, "disagree": 0}, "on_each_pair's_order": {"agree": 2, "disagree": 0, "too_close_to_tell": 8}, "mean_difference": -0.16, "mean_absolute_difference_as_percent_of_the_mean_size": 1.3, "mean_absolute_difference_in_changes_between_members_as_percent_of_their_mean_size": null}}}]}